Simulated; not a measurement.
{"material": "ZrO2 with Ga on 12.5% of the cation sites and compensating vacancies on 3.12% of the O sites, as a (001) film at -2% biaxial strain", "series": ["ZrO2 with 2n Ga on cation sites and n anion vacancies, in a cell of 32 formula units, as a (001) film at -2% strain: the number n changes", "Fluorite oxides with 4 Ga on cation sites and 2 anion vacancies, in a cell of 32 formula units, as a (001) film at -2% strain: the host changes", "ZrO2 with 4 X on cation sites and 2 anion vacancies, in a cell of 32 formula units, as a (001) film at -2% strain: the element X changes", "ZrO2 with 4 Ga on cation sites and 2 anion vacancies, in a cell of 32 formula units, as a (001) film: the strain changes"], "method": "Plane-wave PAW DFT in our DFT code, with static nuclei, in a neutral periodic cell of 32 formula units, Zr28Ga4O62. Structures were searched with the learned potential PET-MAD, which also proposed the steps, and relaxed on r²SCAN+rVV10's forces at the k-point (¼, ¼, ¼). Values in r²SCAN, PBEsol and LDA are each relaxed again in that functional, on its own lattice, and HSE06's are single points on the r²SCAN+rVV10 structures. Energies, gaps and charges are taken on four k-points that include Γ, after a search for lower electronic states, which also tries spin in the main method, and in the others if the gap is narrow. A gap is between the last filled and the first empty level there, a defect's included. The smooth cutoff is centred at 570 eV, or 510 eV in HSE06. The film is a bulk cell with no surfaces, whose plane is held at this strain from the same composition's stress-free polar phase (positive is tensile). It can stretch and shear out of that plane. The polar phase's long axis is a, its polar and spacer layers alternate along b, and its polar axis is c. Space groups are those of the pure oxides. Each phase was tested for a plateau by relaxing its atoms further, towards 0.001 eV/Å, and then its cell if they moved, and any fall of over 0.5 meV per formula unit was kept. The cations are in one fixed quasi-random arrangement. Coordinations are Hoppe's effective ones, with their weighted bond lengths. PET-MAD tried each compensating vacancy or guest anion on each site in turn, separately in each stress-free phase. With several such vacancies that reaches only a few of their arrangements, so a phase's lowest one may lie several to tens of meV per formula unit under the one that is given. The search for the tetragonal phase leans against forms in which Hf and Zr lose their eighth bond, and of two searches for a sevenfold phase, one that keeps it whole is preferred to one that half collapses. Each rival phase is clamped to the same plane, in the lowest of the orientations that fit it best. The polar phase has the film's named orientation, and is listed again in its own lowest one, which is the fair match for its rivals. Lattices are in the first one's axes. The orientations that are tried follow the pure phase's shape and symmetry, so with dopants or vacancies an untried one can lie lower. The other methods keep the main one's orientations, which needn't be their lowest, as the functionals differ in how far they favour a denser one. A phase that wasn't found may last in an orientation that fits less well. Two cells' levels are lined up by the mean electrostatic potential at their O atoms. There is no vibrational, surface or interface energy.", "known_errors": ["The checks against measurements give mean differences, for r²SCAN+rVV10 unless another method is named. Our marks were set beforehand. A value's is in brackets, and changes between compositions or stresses have to be within 50% of their size, with 80% going the right way.", "The polar phase's lattice constants, against measured ones of HfO2 with Ce, Y or Zr and of ZrO2: 0.6% off on 16 values (mark 1%). This met our marks.", "The HSE06 gap, against a film of Hf0.5Zr0.5O2: 6% too high on 1 value (mark 10%). This met our marks.", "The tetragonal phase's energy over the monoclinic's at 0 K, against the heats of that change in hot HfO2 and ZrO2: 28% too high on 2 values (mark 30%); the change is 98% off. This missed our marks.", "Whether the dopants with which one lab found a high remanent polarisation (Y, La, Sr, Ba, Nd, Sm and Er) favour polar over monoclinic HfO2, at 6.25%, more than those with a low one (Al, Ga, In, Mg, Co and Ni): 42 of 42 pairs go the right way. This met our marks. The order within either group wasn't tested.", "Which way HfO2's phases move with more Y, Sr, Ba, Mg or Ce, against experiment: 5 of 6 go the right way. This met our marks. The wrong one is Mg's.", "Other dopants weren't checked, nor the effects of vacancies or strain.", "VASP's r²SCAN+rVV10 differs by 6% on 23 energies (of 36 meV per formula unit on average).", "In undoped crystals, on 33 energies (of 47 meV per formula unit on average), the differences from the RPA are 6% for r²SCAN+rVV10, 33% for r²SCAN, 13% for PBEsol, 35% for LDA and 50% for HSE06.", "A doped cell's stress-free phases are searched twice, the second time harder. So a lower form may remain.", "Another quasi-random arrangement of the dopants changed 84 energies between phases by 24% on average, and 28 meV per formula unit at most."], "doubts": ["Some of these results are doubtful; see the notes after them."], "energy_over_the_monoclinic_phase_meV_per_formula_unit": {"antipolar orthorhombic (Pbca)": {"r²SCAN+rVV10": 25.6, "r²SCAN": 43.5, "PBEsol": 37.6, "LDA": 19.0, "HSE06": 50.5, "methods_agree_on_the_sign": "yes"}, "tetragonal (P4₂/nmc)": {"r²SCAN+rVV10": -10.7, "r²SCAN": 6.3, "PBEsol": 0.9, "LDA": -27.4, "HSE06": 10.0, "methods_agree_on_the_sign": "no"}, "best-oriented polar": {"r²SCAN+rVV10": 2.1, "r²SCAN": 10.9, "PBEsol": 12.9, "LDA": -0.8, "HSE06": 12.1, "methods_agree_on_the_sign": "too close to tell"}}, "lowest_of_these": {"r²SCAN+rVV10": "tetragonal", "r²SCAN": "monoclinic", "PBEsol": "monoclinic or tetragonal (within 2 meV)", "LDA": "tetragonal", "HSE06": "monoclinic"}, "phases": {"polar orthorhombic (Pca2₁)": {"search": "PET-MAD relaxed 17 starts, of which 13 kept this phase, and r²SCAN+rVV10 refined 1.", "not_found": "In r²SCAN+rVV10 it distorted past our own limits for counting it as that phase, or changed its variant. It ended 0.31 Å rms from the pure polar phase, with 4 atoms over 0.7 Å from its sites, and 33% of the way to the tetragonal phase. That end lies at +22.5 meV per formula unit from the monoclinic phase."}, "monoclinic (P2₁/c)": {"search": "PET-MAD relaxed 18 starts, of which 18 kept this phase, and r²SCAN+rVV10 refined 2.", "r²SCAN+rVV10": {"a_b_c_A": [5.157, 4.942, 5.308], "angles_deg": [97.7, 88.6, 90.0], "volume_per_cation_site_A3": 33.5, "by_element": {"Ga": {"coordination": 5.5, "bond_A": 1.977, "bader_charge_e": 2.02}, "Zr": {"coordination": 6.4, "bond_A": 2.118, "bader_charge_e": 2.67}, "O": {"coordination": 3.3, "bond_A": 2.097, "bader_charge_e": -1.33}}, "mean_stress_in_the_plane_GPa": -6.2}, "r²SCAN": {"a_b_c_A": [5.177, 4.953, 5.335], "angles_deg": [97.9, 88.5, 90.0]}, "PBEsol": {"a_b_c_A": [5.144, 4.936, 5.316], "angles_deg": [98.0, 88.6, 90.0]}, "LDA": {"a_b_c_A": [5.087, 4.902, 5.27], "angles_deg": [98.0, 88.8, 90.0]}, "gap_eV": {"r²SCAN+rVV10": 4.21, "r²SCAN": 4.2, "PBEsol": 3.65, "LDA": 3.66, "HSE06": 5.29}, "lowest_sites_found": [{"what": "anion vacancy", "bonded_sites": ["Ga", "Ga", "Zr", "Zr"], "nearest_dopant_A": 2.2, "nearest_vacancy_A": 2.9}, {"what": "anion vacancy", "bonded_sites": ["Ga", "Zr", "Zr"], "nearest_dopant_A": 2.1, "nearest_vacancy_A": 2.9}]}, "antipolar orthorhombic (Pbca)": {"search": "PET-MAD relaxed 20 starts, of which 20 kept this phase, and r²SCAN+rVV10 refined 2.", "r²SCAN+rVV10": {"a_b_c_A": [5.157, 4.942, 5.211], "angles_deg": [89.9, 89.0, 90.0], "volume_per_cation_site_A3": 33.2, "by_element": {"Ga": {"coordination": 5.4, "bond_A": 2.002, "bader_charge_e": 2.0}, "Zr": {"coordination": 6.6, "bond_A": 2.139, "bader_charge_e": 2.68}, "O": {"coordination": 3.3, "bond_A": 2.119, "bader_charge_e": -1.34}}, "mean_stress_in_the_plane_GPa": 0.8}, "r²SCAN": {"a_b_c_A": [5.177, 4.953, 5.22], "angles_deg": [89.9, 89.0, 90.0]}, "PBEsol": {"a_b_c_A": [5.144, 4.936, 5.203], "angles_deg": [89.9, 89.1, 90.0]}, "LDA": {"a_b_c_A": [5.087, 4.902, 5.167], "angles_deg": [89.9, 89.1, 90.0]}, "gap_eV": {"r²SCAN+rVV10": 4.08, "r²SCAN": 4.1, "PBEsol": 3.61, "LDA": 3.6, "HSE06": 5.18}, "lowest_sites_found": [{"what": "anion vacancy", "bonded_sites": ["Ga", "Zr", "Zr"], "nearest_dopant_A": 2.2, "nearest_vacancy_A": 2.9}, {"what": "anion vacancy", "bonded_sites": ["Ga", "Ga", "Zr", "Zr"], "nearest_dopant_A": 2.2, "nearest_vacancy_A": 2.9}]}, "tetragonal (P4₂/nmc)": {"search": "PET-MAD relaxed 18 starts, of which 17 kept this phase, and r²SCAN+rVV10 refined 4.", "r²SCAN+rVV10": {"a_b_c_A": [5.157, 4.942, 5.171], "angles_deg": [89.3, 89.1, 90.0], "volume_per_cation_site_A3": 32.94, "by_element": {"Ga": {"coordination": 4.5, "bond_A": 1.921, "bader_charge_e": 1.98}, "Zr": {"coordination": 6.6, "bond_A": 2.139, "bader_charge_e": 2.69}, "O": {"coordination": 3.2, "bond_A": 2.11, "bader_charge_e": -1.34}}, "mean_stress_in_the_plane_GPa": -2.5, "rms_shift_from_the_pure_phase_A": 0.4, "share_of_Hf_and_Zr_with_eight_bonds_of_those_that_vacancies_allow": 0.48}, "r²SCAN": {"a_b_c_A": [5.177, 4.953, 5.183], "angles_deg": [89.3, 89.1, 90.0]}, "PBEsol": {"a_b_c_A": [5.144, 4.936, 5.158], "angles_deg": [89.2, 89.1, 90.0]}, "LDA": {"a_b_c_A": [5.087, 4.902, 5.117], "angles_deg": [89.2, 89.1, 90.0]}, "gap_eV": {"r²SCAN+rVV10": 4.23, "r²SCAN": 4.24, "PBEsol": 3.68, "LDA": 3.72, "HSE06": 5.36}, "lowest_sites_found": [{"what": "anion vacancy", "bonded_sites": ["Ga", "Zr", "Zr", "Zr"], "nearest_dopant_A": 2.1, "nearest_vacancy_A": 3.3}, {"what": "anion vacancy", "bonded_sites": ["Ga", "Ga", "Zr", "Zr"], "nearest_dopant_A": 2.0, "nearest_vacancy_A": 3.3}]}, "best-oriented polar": {"search": "PET-MAD relaxed 18 starts, of which 18 kept this phase, and r²SCAN+rVV10 refined 1.", "r²SCAN+rVV10": {"a_b_c_A": [5.157, 4.942, 5.287], "angles_deg": [90.9, 89.1, 90.0], "volume_per_cation_site_A3": 33.68, "by_element": {"Ga": {"coordination": 5.1, "bond_A": 1.959, "bader_charge_e": 2.0}, "Zr": {"coordination": 6.3, "bond_A": 2.128, "bader_charge_e": 2.68}, "O": {"coordination": 3.2, "bond_A": 2.105, "bader_charge_e": -1.34}}, "mean_stress_in_the_plane_GPa": -0.5}, "r²SCAN": {"a_b_c_A": [5.177, 4.953, 5.305], "angles_deg": [90.9, 89.0, 90.0]}, "PBEsol": {"a_b_c_A": [5.144, 4.936, 5.275], "angles_deg": [90.9, 89.0, 90.0]}, "LDA": {"a_b_c_A": [5.087, 4.902, 5.228], "angles_deg": [90.8, 89.1, 90.0]}, "gap_eV": {"r²SCAN+rVV10": 4.26, "r²SCAN": 4.27, "PBEsol": 3.76, "LDA": 3.79, "HSE06": 5.39}}, "non-polar orthorhombic (Pbcn)": {"not_found": "It wasn't found without stress, so it wasn't tried as a film."}}, "r²SCAN+rVV10_structure_of_the_polar_start's_end": {"cell_A": [[10.313, 0.0, 0.0], [0.0, 9.884, 0.0], [0.197, -0.039, 10.281]], "fractional_positions": {"Ga": "0.0057 0.0010 0.0075; 0.2123 0.4995 0.2606; 0.5288 0.5005 0.5163; 0.4977 0.7122 0.7315", "Zr": "0.0165 0.0077 0.4948; 0.9870 0.2343 0.2409; 0.9772 0.2326 0.7490; 0.0174 0.5071 0.9963; 0.0038 0.4940 0.5055; 0.9987 0.7495 0.2469; 0.9883 0.7478 0.7431; 0.2471 0.0146 0.2403; 0.2331 0.0232 0.7614; 0.2652 0.2738 0.0314; 0.2622 0.2485 0.5044; 0.2387 0.5150 0.7437; 0.2593 0.7406 0.0019; 0.2507 0.7254 0.4747; 0.5042 0.0214 0.0250; 0.5079 0.0028 0.5024; 0.4955 0.2732 0.2746; 0.4789 0.2437 0.7586; 0.5210 0.5207 0.9901; 0.4889 0.7341 0.2526; 0.7349 0.0063 0.2486; 0.7177 0.9989 0.7574; 0.7599 0.2438 0.9981; 0.7612 0.2331 0.4969; 0.7383 0.5090 0.2474; 0.7407 0.5090 0.7476; 0.7726 0.7479 0.9965; 0.7612 0.7387 0.4977", "O": "0.1407 0.1344 0.1245; 0.1180 0.1377 0.3718; 0.1254 0.1489 0.6241; 0.0884 0.1020 0.8748; 0.0848 0.3878 0.1563; 0.1742 0.4038 0.4231; 0.0667 0.4070 0.6796; 0.1849 0.4122 0.9159; 0.1464 0.6277 0.1323; 0.0957 0.6282 0.3771; 0.1359 0.6404 0.6215; 0.1143 0.6516 0.8756; 0.0976 0.8798 0.1133; 0.1610 0.8804 0.3684; 0.1015 0.8944 0.6472; 0.2867 0.8561 0.8409; 0.3947 0.1425 0.1472; 0.3637 0.1114 0.3861; 0.3767 0.0982 0.6361; 0.3484 0.1171 0.9000; 0.3291 0.3743 0.1900; 0.4277 0.3608 0.4440; 0.3147 0.3400 0.6820; 0.4309 0.3534 0.9304; 0.4020 0.6416 0.0987; 0.3364 0.6185 0.3353; 0.3875 0.6193 0.6029; 0.3793 0.6171 0.8570; 0.3481 0.8918 0.1082; 0.4091 0.8475 0.4196; 0.6380 0.1438 0.1305; 0.6132 0.1379 0.3810; 0.6269 0.1333 0.6315; 0.5983 0.1449 0.8853; 0.5770 0.4131 0.1618; 0.6699 0.3923 0.4109; 0.5684 0.4049 0.6799; 0.6871 0.4130 0.9195; 0.6460 0.6507 0.1252; 0.6006 0.6313 0.3779; 0.6371 0.6306 0.6197; 0.6215 0.6557 0.8652; 0.5687 0.9109 0.1900; 0.6719 0.9007 0.4266; 0.5409 0.8870 0.6813; 0.6587 0.9062 0.9380; 0.8897 0.0998 0.1123; 0.8657 0.1004 0.3691; 0.8804 0.0961 0.6185; 0.8375 0.1193 0.8599; 0.8256 0.3410 0.1714; 0.9261 0.3355 0.4148; 0.8229 0.3450 0.6592; 0.9340 0.3399 0.9223; 0.8949 0.6093 0.1258; 0.8566 0.6031 0.3777; 0.8861 0.6114 0.6266; 0.8709 0.6104 0.8742; 0.8317 0.8460 0.1734; 0.9261 0.8426 0.4236; 0.8150 0.8415 0.6761; 0.9291 0.8626 0.9098"}}, "notes_on_the_results": {"doubts": ["The cell that is listed as tetragonal is so only on average. It has distorted with the cell's own period, and only 48% of the Hf and Zr that could have eight bonds keep them. An undistorted tetragonal phase would lie higher."]}, "run_times": ["one phase's search with PET-MAD, and its r²SCAN+rVV10 relaxations in our DFT code, 5 runs (94 atoms): 1,206 to 2,253 s each on 4 vCPUs (AMD EPYC).", "one phase's search with PET-MAD, and its r²SCAN+rVV10 relaxations in our DFT code, 5 runs (94 atoms): 1,800 to 3,860 s each on 8 vCPUs (AMD EPYC).", "tighter r²SCAN+rVV10 relaxations of the phases in our DFT code, 5 runs (94 atoms): 50 to 80 s each on 8 vCPUs (AMD EPYC, AMD EPYC 9755).", "one phase's r²SCAN+rVV10 relaxations in our DFT code as a clamped film, with starts and steps from PET-MAD, 5 runs (94 atoms): 188 to 849 s each on 8 vCPUs (AMD EPYC, AMD EPYC 9755, Intel Xeon).", "r²SCAN+rVV10 single points in our DFT code, with a search for lower electronic states and Bader charges (94 atoms): 782 s on 8 vCPUs (AMD EPYC 9755).", "the phases, bands and saddle relaxed again in r²SCAN, in our DFT code, with steps from PET-MAD (94 atoms): 260 s on 8 vCPUs (AMD EPYC 9755).", "tighter r²SCAN relaxations of the phases in our DFT code (94 atoms): 160 s on 8 vCPUs (AMD EPYC 9755).", "r²SCAN single points in our DFT code, with a search for lower electronic states (94 atoms): 415 s on 8 vCPUs (AMD EPYC 9755).", "the phases, bands and saddle relaxed again in PBEsol, in our DFT code, with steps from PET-MAD (94 atoms): 173 s on 8 vCPUs (AMD EPYC 9755).", "tighter PBEsol relaxations of the phases in our DFT code (94 atoms): 167 s on 8 vCPUs (AMD EPYC 9755).", "PBEsol single points in our DFT code, with a search for lower electronic states (94 atoms): 95 s on 8 vCPUs (AMD EPYC 9755).", "the phases, bands and saddle relaxed again in LDA, in our DFT code, with steps from PET-MAD (94 atoms): 200 s on 8 vCPUs (AMD EPYC 9755).", "tighter LDA relaxations of the phases in our DFT code (94 atoms): 138 s on 8 vCPUs (AMD EPYC 9755).", "LDA single points in our DFT code, with a search for lower electronic states (94 atoms): 59 s on 8 vCPUs (AMD EPYC 9755).", "HSE06 single points in our DFT code, with a search for lower electronic states (94 atoms): 29 s on one H100."]}